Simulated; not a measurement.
{"material": "amorphous Al₀.₇Ti₀.₃O₁N₀.₄₃ on GaN", "family": "amorphous insulators on GaN and silicon carbide", "design": {"channel": "GaN", "host": "Al", "guest": "Ti", "share": 0.3, "nitrogen": 0.3}, "what": "one cell of amorphous Al₀.₇Ti₀.₃O₁N₀.₄₃", "formula": "Al35Ti15N21O51", "method": "Quenched from the melt with the learned potential PET-MAD, which also gave the vibrations, and relaxed with its cell in r²SCAN (our DFT code). The gap with vibrations is from one snapshot, so its difference from the gap at rest is noisy. A gap is at Γ. It passes over one filled level for every 20 anions, and up to as many empty ones that are spread over fewer than ten atoms. The optical permittivity is from r²SCAN in VASP.", "check_against_measurements": {"summary": "Barriers for holes were compared with 18 photoemission values from three groups, mostly of simple oxides on GaN. A change of insulator within one group's values was 0.63 eV off, against 1.03 eV for predicting no change, but among the metal oxides alone it was hardly better than predicting no change. Barriers for electrons failed the same check (1.6 eV off, no better than no change), and oxynitrides, the interface's own dipole and the other properties are unchecked.", "properties": {"barrier for holes": {"bar": "missed, with an error in a change of 0.63 eV, where 0.5 was allowed and predicting no change gives 1.03", "least_change_taken_as_resolved": "0.65 eV"}}, "failed": {"barrier for electrons": "an error in a change of 1.63 eV, against a bar of 0.50 and 1.60 for predicting no change"}}, "known_limit": "Against 12 measured cases on GaN and SiC, ten of this method's conduction edges were within about 0.8 eV, as often high as low. MgO's was about 3 eV too low, and that of an oxide of Al and Ti 1.5 eV too high. So a change in the barrier for electrons between insulators was no better than predicting none.", "caveats": ["By our own rule, a cell is partly crystallised if its cations' strongest Bragg peak is over half a perfect crystal's. Glassy ones have 0.15 to 0.4 of it, and some lie between.", "The hybrid's gaps of these glasses can miss those of real films by about 2 eV either way. Silica's is 9.9 eV against a measured 8.9 (Afanas'ev and Stesmans, 2000), and MgO's barriers on GaN are 2.3 eV for holes and 0.1 for electrons, against a measured 1.2 and 2.8 (Supardan and colleagues, 2019)."], "quench_ps": 13.8, "partly_crystallised": false, "density_g_cm3": 3.047, "optical_permittivity_zz": 3.803, "gap_ev": {"r2scan": 2.905, "hse06": 4.041, "dielectric_dependent_pbe0": 4.92, "dielectric_dependent_pbe0_with_vibrations": 4.737}, "cations": {"Al": {"anions_around": 4.286, "median_bond_angstrom": 1.833}, "Ti": {"anions_around": 4.933, "median_bond_angstrom": 1.943}}, "largest_force_left_ev_angstrom": 0.017, "structure_from_learned_potential": {"lattice_angstrom": [[11.499, 0.0, 0.0], [0.0, 11.499, 0.0], [0.0, 0.0, 11.499]], "sites_fractional": [["Al", 0.6113, 0.0491, 0.6295], ["O", 0.8373, 0.8044, 0.7776], ["O", 0.0359, 0.8927, 0.2857], ["O", 0.0429, 0.7508, 0.7304], ["Al", 0.9777, 0.5066, 0.254], ["Al", 0.9493, 0.8191, 0.8881], ["O", 0.1639, 0.5498, 0.983], ["Ti", 0.7023, 0.5607, 0.5949], ["Al", 0.8391, 0.1093, 0.2169], ["Al", 0.1259, 0.2652, 0.301], ["Ti", 0.2429, 0.1012, 0.4347], ["O", 0.8466, 0.9992, 0.3261], ["N", 0.4713, 0.2967, 0.726], ["O", 0.609, 0.6666, 0.2078], ["O", 0.0762, 0.4674, 0.5656], ["Al", 0.5642, 0.4302, 0.1618], ["Al", 0.2536, 0.647, 0.438], ["N", 0.2335, 0.6653, 0.5898], ["Al", 0.674, 0.811, 0.7821], ["Al", 0.7529, 0.3748, 0.3219], ["N", 0.6638, 0.6432, 0.4548], ["Ti", 0.2264, 0.8797, 0.9257], ["N", 0.9873, 0.1074, 0.1202], ["N", 0.6228, 0.8763, 0.3799], ["N", 0.4551, 0.5481, 0.7941], ["O", 0.4164, 0.1719, 0.0908], ["O", 0.8374, 0.7449, 0.2994], ["Ti", 0.9785, 0.977, 0.4413], ["O", 0.1955, 0.242, 0.1586], ["N", 0.4282, 0.6566, 0.013], ["Ti", 0.8995, 0.1346, 0.6952], ["O", 0.2593, 0.1399, 0.5942], ["O", 0.895, 0.0998, 0.5288], ["Al", 0.2495, 0.8194, 0.2215], ["O", 0.8709, 0.1033, 0.8684], ["O", 0.0643, 0.9375, 0.9163], ["O", 0.1335, 0.987, 0.5058], ["O", 0.2521, 0.2654, 0.395], ["O", 0.4789, 0.034, 0.7212], ["Al", 0.0509, 0.2588, 0.0969], ["Ti", 0.6178, 0.2848, 0.7844], ["O", 0.0475, 0.305, 0.4335], ["N", 0.2444, 0.7299, 0.847], ["Ti", 0.4113, 0.6875, 0.8566], ["Al", 0.492, 0.9635, 0.8683], ["Al", 0.1173, 0.6601, 0.0804], ["Ti", 0.5964, 0.1624, 0.0915], ["Al", 0.1902, 0.5265, 0.6469], ["Al", 0.6014, 0.5358, 0.8704], ["Ti", 0.724, 0.6161, 0.2985], ["N", 0.4013, 0.4247, 0.1716], ["O", 0.4789, 0.8256, 0.7883], ["O", 0.6066, 0.5097, 0.0301], ["O", 0.9174, 0.2785, 0.6509], ["Al", 0.5288, 0.0249, 0.3778], ["O", 0.8689, 0.8965, 0.9988], ["N", 0.9104, 0.8479, 0.5029], ["Al", 0.3785, 0.0247, 0.1208], ["Al", 0.4455, 0.4493, 0.6707], ["O", 0.7061, 0.1457, 0.7163], ["O", 0.1, 0.1125, 0.3305], ["O", 0.0309, 0.3647, 0.2152], ["O", 0.2465, 0.5962, 0.1704], ["Al", 0.1948, 0.7743, 0.6936], ["Al", 0.721, 0.9267, 0.0297], ["O", 0.8263, 0.2354, 0.3156], ["Al", 0.0918, 0.0161, 0.2108], ["Al", 0.5364, 0.5393, 0.4211], ["N", 0.8204, 0.4109, 0.4764], ["O", 0.1867, 0.7984, 0.0797], ["O", 0.6774, 0.4388, 0.777], ["O", 0.3992, 0.5971, 0.3832], ["Ti", 0.1645, 0.384, 0.8919], ["O", 0.3981, 0.8033, 0.2374], ["Ti", 0.9, 0.2683, 0.483], ["O", 0.2017, 0.2599, 0.7922], ["Al", 0.7855, 0.8672, 0.3801], ["Al", 0.9418, 0.5159, 0.5146], ["N", 0.2516, 0.9198, 0.7207], ["Ti", 0.3171, 0.2598, 0.6907], ["Ti", 0.5954, 0.7971, 0.5351], ["O", 0.2119, 0.4946, 0.3804], ["O", 0.9854, 0.5897, 0.3886], ["Al", 0.1122, 0.6363, 0.8588], ["O", 0.586, 0.1026, 0.4918], ["Al", 0.5871, 0.6744, 0.0483], ["Al", 0.7168, 0.0955, 0.8746], ["O", 0.6417, 0.6869, 0.8972], ["Al", 0.1655, 0.0287, 0.6532], ["N", 0.6183, 0.4621, 0.3112], ["Al", 0.0059, 0.7353, 0.3156], ["O", 0.8264, 0.4902, 0.2403], ["N", 0.2937, 0.4057, 0.6107], ["N", 0.6658, 0.8986, 0.6336], ["O", 0.0406, 0.3206, 0.9641], ["Al", 0.1835, 0.3821, 0.4845], ["O", 0.6247, 0.8258, 0.0856], ["O", 0.4418, 0.8312, 0.5476], ["Al", 0.9508, 0.0303, 0.9805], ["O", 0.0363, 0.0689, 0.7138], ["O", 0.2426, 0.9809, 0.1939], ["O", 0.0148, 0.6394, 0.1867], ["N", 0.3637, 0.9584, 0.9697], ["Ti", 0.5454, 0.8485, 0.2302], ["N", 0.5176, 0.0127, 0.2102], ["O", 0.649, 0.6802, 0.6752], ["N", 0.6147, 0.2085, 0.9272], ["Al", 0.3221, 0.5139, 0.2746], ["O", 0.1244, 0.5079, 0.7805], ["O", 0.8674, 0.6132, 0.6092], ["Al", 0.9088, 0.7605, 0.6448], ["O", 0.3728, 0.0345, 0.4037], ["O", 0.6355, 0.2922, 0.1649], ["O", 0.5486, 0.4808, 0.562], ["Al", 0.3306, 0.2949, 0.0997], ["O", 0.1802, 0.7418, 0.3399], ["Ti", 0.3293, 0.528, 0.0411], ["Al", 0.403, 0.9058, 0.6724], ["N", 0.303, 0.3775, 0.9678], ["O", 0.0112, 0.6971, 0.9544], ["N", 0.7355, 0.0714, 0.0995], ["N", 0.6518, 0.9503, 0.886]]}, "structure_after_r2scan": {"lattice_angstrom": [[11.192, -0.142, -0.159], [-0.142, 11.574, 0.048], [-0.159, 0.048, 11.67]], "sites_fractional": [["Al", 0.6102, 0.0596, 0.6299], ["O", 0.8388, 0.8052, 0.7835], ["O", 0.0617, 0.8694, 0.2384], ["O", 0.0463, 0.7355, 0.7248], ["Al", 0.977, 0.4995, 0.2515], ["Al", 0.9429, 0.8206, 0.9015], ["O", 0.1611, 0.5473, 0.9746], ["Ti", 0.6977, 0.5742, 0.5979], ["Al", 0.8491, 0.1057, 0.225], ["Al", 0.1318, 0.2641, 0.3011], ["Ti", 0.2442, 0.1033, 0.4359], ["O", 0.876, 0.9979, 0.3373], ["N", 0.4715, 0.3002, 0.7361], ["O", 0.6199, 0.6675, 0.2076], ["O", 0.0725, 0.4634, 0.558], ["Al", 0.567, 0.4383, 0.1639], ["Al", 0.2555, 0.6415, 0.4379], ["N", 0.2401, 0.6572, 0.5889], ["Al", 0.6707, 0.8203, 0.785], ["Al", 0.744, 0.364, 0.3087], ["N", 0.6662, 0.6466, 0.4565], ["Ti", 0.2289, 0.8704, 0.9318], ["N", 0.9882, 0.1081, 0.1207], ["N", 0.629, 0.8844, 0.3814], ["N", 0.4575, 0.5501, 0.7951], ["O", 0.4245, 0.1759, 0.0865], ["O", 0.8458, 0.7494, 0.3011], ["Ti", 0.9599, 0.9933, 0.493], ["O", 0.1997, 0.2478, 0.1598], ["N", 0.4268, 0.6579, 0.0114], ["Ti", 0.8907, 0.1397, 0.6946], ["O", 0.2531, 0.1387, 0.5977], ["O", 0.8472, 0.1103, 0.5378], ["Al", 0.2306, 0.8288, 0.2219], ["O", 0.8792, 0.1039, 0.8679], ["O", 0.0641, 0.9361, 0.9174], ["O", 0.1307, 0.9828, 0.4965], ["O", 0.2607, 0.2662, 0.3992], ["O", 0.4774, 0.0382, 0.72], ["Al", 0.0509, 0.2604, 0.0982], ["Ti", 0.6229, 0.2936, 0.794], ["O", 0.0499, 0.2908, 0.434], ["N", 0.2471, 0.7269, 0.8436], ["Ti", 0.4146, 0.688, 0.8555], ["Al", 0.49, 0.9675, 0.8643], ["Al", 0.1162, 0.652, 0.074], ["Ti", 0.6062, 0.1716, 0.0956], ["Al", 0.1864, 0.5212, 0.6458], ["Al", 0.6052, 0.541, 0.8779], ["Ti", 0.7304, 0.6101, 0.3018], ["N", 0.4023, 0.426, 0.1706], ["O", 0.483, 0.8286, 0.7869], ["O", 0.6104, 0.5148, 0.0338], ["O", 0.9327, 0.2757, 0.6521], ["Al", 0.5299, 0.0271, 0.3792], ["O", 0.8662, 0.8995, 0.0065], ["N", 0.8934, 0.8536, 0.5204], ["Al", 0.3811, 0.0281, 0.1154], ["Al", 0.4447, 0.4502, 0.6754], ["O", 0.7051, 0.1563, 0.7236], ["O", 0.1111, 0.1112, 0.3241], ["O", 0.0293, 0.3594, 0.2171], ["O", 0.2407, 0.5839, 0.1653], ["Al", 0.1995, 0.7657, 0.6888], ["Al", 0.716, 0.932, 0.0354], ["O", 0.8265, 0.2293, 0.3182], ["Al", 0.0933, 0.0155, 0.2088], ["Al", 0.5364, 0.5384, 0.4244], ["N", 0.8192, 0.406, 0.4698], ["O", 0.1969, 0.7877, 0.0717], ["O", 0.6817, 0.4458, 0.7895], ["O", 0.3996, 0.5955, 0.3798], ["Ti", 0.1587, 0.3824, 0.8887], ["O", 0.3878, 0.8078, 0.2395], ["Ti", 0.8936, 0.2693, 0.4799], ["O", 0.1931, 0.2556, 0.7933], ["Al", 0.7953, 0.8674, 0.3788], ["Al", 0.938, 0.5179, 0.5087], ["N", 0.253, 0.9129, 0.7111], ["Ti", 0.311, 0.2574, 0.6959], ["Ti", 0.6026, 0.8084, 0.5362], ["O", 0.2092, 0.4878, 0.3781], ["O", 0.9779, 0.5867, 0.3806], ["Al", 0.1053, 0.6354, 0.8502], ["O", 0.5827, 0.1098, 0.4927], ["Al", 0.5886, 0.6789, 0.0516], ["Al", 0.7208, 0.1013, 0.8764], ["O", 0.6428, 0.6933, 0.9022], ["Al", 0.1638, 0.0176, 0.6444], ["N", 0.6168, 0.4655, 0.3161], ["Al", 0.0118, 0.7287, 0.2981], ["O", 0.8213, 0.483, 0.2351], ["N", 0.291, 0.4009, 0.6147], ["N", 0.6637, 0.9109, 0.6411], ["O", 0.0361, 0.3192, 0.9655], ["Al", 0.1831, 0.3776, 0.4845], ["O", 0.6156, 0.8311, 0.0888], ["O", 0.4448, 0.833, 0.5443], ["Al", 0.9563, 0.0306, 0.9827], ["O", 0.0124, 0.0371, 0.6685], ["O", 0.2438, 0.9864, 0.1777], ["O", 0.011, 0.6286, 0.1773], ["N", 0.3666, 0.9598, 0.9669], ["Ti", 0.5393, 0.8526, 0.233], ["N", 0.5161, 0.0146, 0.215], ["O", 0.6512, 0.6935, 0.6759], ["N", 0.6279, 0.2154, 0.9353], ["Al", 0.3192, 0.5099, 0.2727], ["O", 0.1189, 0.5048, 0.7763], ["O", 0.8682, 0.6109, 0.6079], ["Al", 0.906, 0.758, 0.6531], ["O", 0.3705, 0.0306, 0.4036], ["O", 0.6475, 0.3029, 0.1754], ["O", 0.5468, 0.4834, 0.5662], ["Al", 0.3346, 0.2959, 0.0969], ["O", 0.1785, 0.7309, 0.3395], ["Ti", 0.3271, 0.527, 0.0394], ["Al", 0.407, 0.9057, 0.6671], ["N", 0.3024, 0.3774, 0.9657], ["O", 0.0088, 0.6948, 0.9503], ["N", 0.7347, 0.0716, 0.1119], ["N", 0.6529, 0.9578, 0.8899]]}, "run_times": ["r²SCAN and HSE06 on the channel's crystal in our DFT code (4 atoms): 11 s on 16 vCPUs (Intel Xeon).", "melt, quench and vibrations of the glass with PET-MAD, 6 runs (122 atoms): 1,726 to 3,180 s each on 4 vCPUs (AMD EPYC).", "r²SCAN relaxation of the glass in our DFT code, 6 runs (122 atoms): 132 to 579 s each on 16 vCPUs (AMD EPYC, Intel Xeon).", "levels of the glass in our DFT code, once with HSE06 and twice with dielectric-dependent PBE0, 6 runs (122 atoms): 209 to 655 s each on 16 vCPUs (AMD EPYC, Intel Xeon).", "melt and quench of the insulator on the channel with PET-MAD, 10 runs (305 atoms): 1,195 to 13,867 s each on 16 vCPUs (AMD EPYC, Intel Xeon).", "r²SCAN relaxation of the stack in our DFT code, 10 runs (395 atoms): 395 to 746 s each on 16 vCPUs (AMD EPYC, Intel Xeon)."]}